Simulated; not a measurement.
{"formula": "HfTiRuRh", "space_group": "F-43m", "property": "relaxed structure and formation energy", "method": {"name": "r²SCAN", "program": "dft", "known_error": "On alloys and other crystals with few anions or none in our tests, it missed measured formation enthalpies by 0.05 eV per atom and volumes by 1.5% on average. Its competing phases and elements may have used any of our builds. Put on one zero, their energies agreed within 0.13 meV per atom in nine of ten, but about one magnetic run in fifty ended in another state."}, "notes": ["A learned potential took the relaxation's first steps, and DFT finished it. No distortion of lower symmetry was looked for, except any that an order of spins or orbitals brings, so the crystal may be unstable against one.", "The values with spin–orbit coupling rest on a further run, with no atom moved. All the others leave it out.", "The hull is built from a list of measured and predicted phases of these elements, in the same method. Most of those were relaxed by a learned potential and then loosely by DFT, which in a few left the potential's cell as it was.", "In our tests the cohesive energies of 22 transition metals missed by 0.4 eV per atom on average, and a compound carries its elements' errors in proportion.", "The states at the Fermi level are averaged over about 0.1 eV.", "Our list of phases has no other structure of this formula, so none was compared."], "values": {"formation_energy_eV_per_atom": -0.795, "energy_above_hull_meV_per_atom": 97, "cohesive_energy_eV_per_atom": 6.49, "band_gap_eV": 0.0, "states_at_fermi_level_per_eV_per_atom": 0.85, "unenhanced_sommerfeld_coefficient_mJ_per_K2_per_mol_of_atoms": 2.0, "density_g_per_cm3": 11.29, "volume_Å3_per_atom": 15.82, "magnetic_order": "none", "formation_energy_with_spin_orbit_eV_per_atom": -0.8, "band_gap_with_spin_orbit_eV": 0.0, "states_at_fermi_level_with_spin_orbit_per_eV_per_atom": 0.85, "dimensions_of_bonding": 3, "is_polar": false, "nearest_neighbours_Å": {"Hf–Rh": 2.74, "Hf–Ru": 2.74, "Ti–Ru": 2.74}, "neighbours": {"Hf": "4 Ru at 2.74 Å, 4 Rh at 2.74 Å and 6 Ti at 3.16 Å", "Ti": "4 Ru at 2.74 Å, 4 Rh at 2.74 Å and 6 Hf at 3.16 Å", "Ru": "4 Hf at 2.74 Å, 4 Ti at 2.74 Å and 6 Rh at 3.16 Å", "Rh": "4 Hf at 2.74 Å, 4 Ti at 2.74 Å and 6 Ru at 3.16 Å"}, "lowest_mixture_of_other_formulas": [{"formula": "HfRh", "space_group": "Cmcm", "share_of_atoms": 0.5, "formation_energy_eV_per_atom": -0.946, "structure_is_by_analogy": true}, {"formula": "TiRu", "space_group": "Pm-3m", "share_of_atoms": 0.5, "formation_energy_eV_per_atom": -0.839, "structure_is_from": "the Materials Project"}], "energy_above_that_mixture_meV_per_atom": 97}, "structure": {"cell": {"a": 6.326}, "sites": [["Hf", "4a", 0, 0, 0], ["Ti", "4b", 0.5, 0.5, 0.5], ["Ru", "4c", 0.25, 0.25, 0.25], ["Rh", "4d", 0.75, 0.75, 0.75]], "relaxed_in": "r²SCAN", "before_relaxation": {"source": "a calculated one from the Alexandria database", "space_group": "F-43m", "cell": {"a": 6.361}, "sites": [["Hf", "4a", 0, 0, 0], ["Ti", "4b", 0.5, 0.5, 0.5], ["Ru", "4c", 0.25, 0.25, 0.25], ["Rh", "4d", 0.75, 0.75, 0.75]]}}, "notes_on_the_results": {"notes": ["The formation energy is relative to hcp Hf, ω-Ti (lower in r²SCAN than its usual form), hcp Ru and fcc Rh.", "No lower state came from starting with parallel or opposed spins. The first, coarse run had moments, which died in the relaxation."]}, "run_times": {"relaxation_and_ground_state": ["The learned potential PET-MAD, first guess at the structure, which DFT may not use (4 atoms): 16 s on 4 vCPUs (Intel Xeon).", "r²SCAN single point, 14 runs: from 6 s (4 atoms, 8×8×8 k-mesh, light settings) to 31 s (8 atoms, 256 k-points, spin-polarised, light settings) on 4 vCPUs (Intel Xeon), summing to 2.9 min.", "r²SCAN relaxation, 3 runs (4 atoms): from 17 s (15×15×15 k-mesh, 2 steps) to 45 s (9×9×9 k-mesh, spin-polarised, 4 steps) on 4 vCPUs (Intel Xeon), summing to 83 s.", "r²SCAN single point with band energies (4 atoms, 9×9×9 k-mesh, bands at 132 k-points): 18 s on 4 vCPUs (Intel Xeon).", "r²SCAN single point with density of states (4 atoms, 13×13×13 k-mesh): 13 s on 4 vCPUs (Intel Xeon).", "r²SCAN+SOC single point with density of states (4 atoms, 13×13×13 k-mesh): 14 s on 16 vCPUs (Intel Xeon).", "Together these used 24 vCPU-minutes."]}}